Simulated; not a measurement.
{"film": "Mo5Si3", "face": "Mo₅Si₃(110)", "precursor": "MoCl4", "co_reactants": ["SiH2I2"], "about": "A calculated cycle of thermal atomic layer deposition (ALD), in growth on one face of the film itself, so it says nothing of nucleation on another material. Its values are calculated, and use a measurement only where they say so. The precursor and the process may never have been tried, and volatility wasn't calculated. * marks an adsorbed species, (g) a gas and (s) a solid. Formulas show which atoms are joined, and no multiple bonds.", "caveat": "In rev-vdW-DF2's tests of this slab with Cl, CO and an adatom, a finer k-mesh than the energies' moved an energy of adsorption by up to 0.01 eV (0.7%), a wider cell (where the site was the same) by 0.010 eV (0.5%), and more held layers by 0.11 eV (5.8%), where the percentages are of those energies' mean size.", "series": ["Thermal ALD on Mo₅Si₃(110) with SiH2I2, in which the metal's precursor changes", "Thermal ALD on Mo₅Si₃(110) from MoCl4, in which the co-reactant changes", "Thermal ALD from MoCl4 and SiH2I2, in which the film or its face changes"], "conditions": "MoCl4 at 10 Pa for 2 s, then SiH2I2 at 100 Pa for 10 s, each followed by 5 s in vacuum. Single MoCl4 units are in equilibrium with larger molecules, which are taken to land as such units with no barrier.", "method": {"slab": "The slab was cut from the crystal at rev-vdW-DF2's lattice (a = 9.661, c = 4.905 Å), and is 6.8 Å thick, with its lowest 39% of atoms held and Si outermost. In rev-vdW-DF2 it had the lowest surface energy of 18 endings of 3 low-index faces that aren't polar, each in its smallest cell, at chemical potentials midway between those of the film's equilibria with its two neighbouring solids.", "dft": "Plane-wave PAW DFT in our DFT code. Each adsorbed fragment and each step was calculated alone on a slab about 11 to 14 Å wide. Learned potentials proposed poses and paths, and rev-vdW-DF2 gave the structures and the adsorbates' harmonic vibrations. r²SCAN+rVV10, optB88-vdW and RPBE are single points on those. optB88-vdW is close kin to rev-vdW-DF2, so their agreement shows little. RPBE has no dispersion, and can leave a molecule unbound on those structures, which acts as a false barrier to its landing, so its kinetics means little for bulky precursors.", "network": "The steps were listed by rule: the loss of each ligand, the scissions of small fragments, chosen transfers of H and of ligands, and the ways to volatile products. A step outside that list may be faster. A metal complex or silane that any of our cycles doses is taken only in the pose in which it lands, even where a step makes it on the face. Some have a form that is lower by 0.2 to about 2 eV, so such a step can be far too slow.", "rates": "Harmonic transition-state theory, on the adsorbates' own modes less a saddle's lowest, with those under 50 cm⁻¹ raised to that, and ideal gases with their full entropy. There's no tunnelling, and equivalent paths count once. Diffusion and a molecule's landing in its adsorbed state are assumed to have no barrier. An atom joins or leaves a solid, with no barrier, as a bare adatom. On a flat face a lone one usually lies well above the solid, so the last ligand may leave more easily at a real step or island. A metal atom can also do so with one of the face's O, as at a kink, and in a further run with one halogen. Either can give etching, which may or may not be real. Where DFT's layers of a compound film's own elements, or of Al or Zn, gather into islands, atoms also pass straight between those and the solids, which can speed etching as well as growth, though a step's values are a lone adatom's. Other atoms first have to leave theirs.", "simulation": "Our own mean-field rate equations, with 15 sites a nm² and nothing fitted to measurements, ran from the clean face for up to 100 cycles. Residues can go on building up for thousands, so even a growth that isn't marked as still changing may later fall, or stop. By-products never return, one with a metal, Si or B but no C or H leaves no faster than its vapour pressure in that functional allows (where it isn't also a reactant, and the calculated solids and 100 Pa of O2 can make it up; RPBE's is often many powers of ten above the others', and can give false etching), and the face keeps its structure. In a cycle, residues stay on top and block the face, and a solid that their chemical potentials favour is only noted. The precursor was also run by itself, on the steps that all its cycles on this face share, and once more with its metal's carbides, nitrides, oxides and phosphides free to grow and one atomic layer of the film within reach. Any carbon of its own can also become graphite, with no barrier, in a third such run, and in no other. In those three its own O, and its N except on a nitride, are crowded as its other fragments are. No other solid has a surface of its own, so the model can miss the growth of an oxide that ends a real window. The cycles ended sooner only where they repeated exactly, or were very slow to integrate. Any others are marked as still changing if their deposit varied by over 5% plus 0.005 atoms a nm² in the last 30, unless they swing. A swing's mean can depend on the time steps. The metal and each calculated compound of the film's two elements can grow, with no barrier to nucleation or to mixing, though a bare metal atom reaches a compound only through its pure solid, and one atomic layer of the earlier film can react in each cycle, or in the whole of a reactant's run by itself. Many windows rest on that depth. Si or B that nothing takes up stays adsorbed, so its dose limits itself by assumption. Bare foreign adatoms that are under 1e-20 a site name no solid, unless the face also holds islands of them, or bare carbon chains.", "crowding": "A fragment's binding weakens as in DFT's layers of it, or of one with the same two or more atoms other than H, and steeply beyond the densest, which a small cell can make too sharp for a large ligand. Any other, and NH3, is raised by the layer's spreading pressure times its van der Waals footprint, and if it's volatile by at most its binding. Any attraction in DFT's layers is left out, unless single atoms gather into islands. A gas with a calculated vapour pressure counts as volatile above 1e-4 Pa, a sharp switch that can itself start or stop the growth. Only this cycle's own layers lend their curves, so another cycle on this face may crowd the same fragment differently. A molecule that may lie on top of the layer takes almost no room, so one that evaporates slowly can pile up past a layer. A metal complex's saddle is raised as its reactants are, and any other by the mean of its two sides. There are no hydrogen bonds between unlike species, so NH3 and H2O are hindered too much. In 5678 of our rev-vdW-DF2 calculations of a fragment or a saddle in a layer of another, made after this rule was chosen, the mean rise was 0.52 eV, and 0.80 eV by this rule, whose mean error was 0.50 eV (77% of the rises' mean size). 40% of those layers were of O, CO, Cl or F, and 75% on pure metals. A full layer can jam, since a step's products need their whole size in it, which can give a false lack of growth. Growth can be very sensitive to those sizes: making one residue 7% smaller cut one cycle's a hundredfold, and giving fragments that differ only in H their own sizes, in place of one, moved some onsets by over 200 K, in several functionals alike. The model also assumes that H crowds only H, that bare metal atoms crowd only each other, that a co-reactant's own O, N, halogen, Si, B, Al or Zn species crowd only each other (but for O beside a halide or oxide precursor), and that all the rest crowd each other. In DFT's layers those groups do crowd each other. The assumption stands in for a real layer's defects and for reactions on top of it, so the groups' amounts can add up to more than a real face holds. One further run has a single group."}, "checks_against_measurements": ["This model missed our pass mark against published processes (70% of each outcome right, and temperatures within 50 K, better than guessing their median and 75% in order). So did an earlier version, whose cases guided its changes. It ran at its own doses, on flat faces, and is fitted to no case, but wasn't built blind to any. Growth counted, self-limited or not, at any temperature that the paper tried, unless one foreign solid stayed favoured. The figures are rev-vdW-DF2's. Its new cases are too few for a pass. Of 6 processes that grew the metal, it grew it in 3, but all of those are just old cases with one more dose. In 6 that grew an oxide or a nitride, it grew no metal, but nothing else either. For 7 precursors, its temperatures of decomposition were a mean 219 K from the published ones (42% of the absolute temperature; +162 K with its sign), or 120 K (23%; +40 K) if their carbon can become graphite, against 85 K for guessing their median. Many of the published ones are only upper bounds, and one is disputed. On the old cases, which are no test of the changes, it grew the metal in 19 of the 24 that did (RPBE in 4, and rev-vdW-DF2 in 2 if every adsorbate crowds every other), and wrongly in 3 of the 11 that didn't. It was off by 78 K (16%; +58 K) in 18 lowest reported temperatures of growth, against 47 K for guessing, and by 267 K (50%; +255 K) in 8 of decomposition, or 126 K (24%; +37 K) with graphite, against 86 K. Temperatures outside 50 to 650 °C count as those ends, and without graphite 9 of the 15 precursors didn't decompose below 650 °C. Most of the processes that grew the metal burn the ligands of Ru, Rh or Ir, and none confirms the model's growth from a chloride, or of a silicide or an aluminide.", "The model also missed our pass mark on published processes for Co, Cu, Ni, Pt, W and four nitrides, with no silicide or aluminide among them. They were listed beforehand, but the model was then changed after runs on closely related cycles, and a few weren't calculated. In rev-vdW-DF2 it grew the metal in 13 of 15 that did (7 if every adsorbate crowds every other, and 4 in RPBE), though two of those were only a Cu precursor's own decomposition. The count stayed at 13 until more of nitrogen's steps were added, which made it 14, but that came after these results had been seen, so the gain is no test. It grew the metal in just 2 of 12 more that had been set aside as poorer tests. It grew a conducting nitride in 2 of 10 that did, and only from 450 °C. Of 28 that gave an oxide, another nitride or nothing, it wrongly grew the conductor in 11 (4 with that crowding), and nothing in 14. With O₂ or O₃ as the only co-reactant, all 12 processes of Co, Cu, Ni and W really gave oxides, but it gave the metal in 7. It was off by a mean 122 K (23% of the absolute temperature; +89 K with its sign) in 11 lowest reported temperatures of growth, most of all on the nitrides, against 79 K for guessing their median. In 11 temperatures of decomposition, many only bounds and none on Cu or Ni, it was off by 264 K (51%; +264 K), or 135 K (26%; +84 K) with graphite, against 66 K. Those figures count as 650 °C the 2 that didn't grow below that, and the 7 that didn't decompose (1 with graphite).", "Against the tabulated enthalpies of 26 whole reactions of 12 precursors (halides, carbonyls and RuO₄), for each molecule of precursor, the mean absolute error was 1.57 eV (47% of the mean size) in rev-vdW-DF2, 1.59 (47%) in r²SCAN+rVV10, 1.94 (57%) in optB88-vdW and 1.76 (52%) in RPBE. Every one was too far uphill in every method, so the methods' spread doesn't show this error. VASP repeated three of them in all but RPBE, and was a further 0.05 to 0.36 eV uphill (2% to 13% of the error). In rev-vdW-DF2, 93 differences between them of over 0.3 eV (5.1 on average) were 15% off, and 95% had the right sign. So rev-vdW-DF2 missed our pass mark (0.5 eV and 15%). For 3 that burn two precursors' ligands, the mean absolute error was 5.53 eV (8.9% of the mean size) in rev-vdW-DF2, 4.46 (7.1%) in r²SCAN+rVV10, 5.67 (9.1%) in optB88-vdW and 4.88 (7.8%) in RPBE. So rev-vdW-DF2 missed our pass mark (the same).", "Against 15 barriers of small molecules on Ru, Rh, Ir and NiAl, derived from measurements (three are those of functionals that match molecular beams, one of them RPBE), the mean absolute error was 0.41 eV (46% of the mean size) in rev-vdW-DF2, 0.50 (55%) in r²SCAN+rVV10, 0.35 (39%) in optB88-vdW and 0.16 (18%) in RPBE. On average rev-vdW-DF2 put the 7 from the gas 0.56 eV (77%) too low, the 5 splittings on the surface 0.29 eV (31%) too low and the 3 recombinations 0.28 eV (22%) too high. In rev-vdW-DF2, 29 differences between them of over 0.2 eV (0.87 on average) were 58% off, and 86% had the right sign. So rev-vdW-DF2 missed our pass mark (0.2 eV and 25%, with differences under 50% off and 85% right in sign). RPBE met it. Trends between faces are barely tested. No measured case had a halogen, a precursor or a large ligand, or was on Mo or a silicide.", "Against 9 binding energies of H, O and small molecules on Ru, Rh and Ir, derived from measurements, the mean absolute error was 0.33 eV (29% of the mean size) in rev-vdW-DF2, 0.49 (43%) in r²SCAN+rVV10, 0.33 (29%) in optB88-vdW and 0.29 (25%) in RPBE. In rev-vdW-DF2, all of them were too strong. RPBE's error is mostly that of NH₃ and two alkanes, which it binds too weakly or not at all. In rev-vdW-DF2, 7 differences between them of over 0.2 eV (0.61 on average) were 25% off, and 100% had the right sign. So rev-vdW-DF2 missed our pass mark (0.2 eV and 25%, with differences under 50% off and 85% right in sign). Trends between faces are barely tested. No measured case had a halogen, a precursor or a large ligand, or was on Mo or a compound."], "this_network": {"fragments": 48, "steps": {"with a saddle": 59, "with no saddle on their lowest proposed path": 1, "with an estimated top": 6, "dropped, since a fragment of theirs falls apart by itself": 2}, "layers": 8}, "how_steps_are_given": "Each functional's list is the reaction energy and the barrier (electronic, in eV), and log10 of the rate constant per second at 200, 300 and 400 °C. All are for the bare face, and count from reactants that lie apart, so crowding changes them. A rate is the constant times each reactant's coverage, and a landing's is for one site at its dose's pressure. The bonds and the prefactor are rev-vdW-DF2's, and the prefactor goes with the electronic barrier at 300 °C. The lists of fastest steps rank only scissions, chosen transfers and desorption, and not additions or most other reverse steps, which may be faster.", "cycle": {"simulation": "rev-vdW-DF2's at 350 °C", "outcome": "self-limited growth, off the film's composition", "its last cycle's balance for each Mo atom, to two figures, without traces but with side reactions, which an endless supply of gas can make huge": "MoCl4(g) + 9600 SiH2I2(g) → MoSi2(s) + 3.3 SiI4(g) + 0.34 SiHI3(g) + 0.21 SiH2Cl2(g) + 1.8 SiCl2(g) + 9600 SiI2(g) + 9600 H2(g) + 0.57 I2(g)", "doubt": "For its gases to leave at 350 °C, the model's crowding has to weaken their binding: I2's by at least 1.8 eV. On a real face they may stay, or react in another way.", "route": "One closed route along that cycle's net flows, for one unit of MoSi2. Others run beside it, so its net reaction needn't be the balance.", "net": {"reaction": "MoCl4(g) + 8 SiH2I2(g) → MoSi2(s) + 4 SiI4(g) + 2 SiCl2(g) + 8 H2(g)", "electronic energy, and free energy at 200, 300 and 400 °C with each gas at 1 bar, in eV": {"rev-vdW-DF2": [-1.72, -3.98, -4.39, -4.81], "r²SCAN+rVV10": [-0.63, -2.89, -3.29, -3.71], "optB88-vdW": [-1.1, -3.37, -3.77, -4.19], "RPBE": [-0.35, -2.61, -3.02, -3.44]}, "agreement": "The functionals agree on the sign at 300 °C, where they differ by up to 1.37 eV, or 38% of its mean size.", "by_other_methods": {"about": "Enthalpy at 298 K, partly from measurement. The gases and the solid's free atoms are in each method, in Gaussians, with rev-vdW-DF2's vibrations. The atoms condense by their elements' measured enthalpies of sublimation (CRC Handbook, 2000), and a compound forms from its elements in rev-vdW-DF2. It has no spin–orbit coupling, whose lowering of a heavy atom would put deposition further downhill. No rate or simulation uses it. Against the tabulated enthalpies of 12 reductions of gaseous halides and oxides by H₂, the mean absolute error was 0.46 eV (20% of the mean size) in ωB97M-V, 0.55 (23%) in ωB97M(2) and 0.35 (15%) in CCSD(T). So ωB97M-V missed our pass mark (0.5 eV and 15%). On the 26 reactions by which the slabs' methods were checked, the mean absolute error was 0.72 eV (21% of the mean size) in ωB97M-V, 0.85 (25%) in ωB97M(2) and 0.32 (9.4%) in CCSD(T). On the 3 that burn ligands, the mean absolute error was 1.68 eV (2.7% of the mean size) in ωB97M-V, 1.68 (2.7%) in ωB97M(2) and 0.32 (2.1%) in CCSD(T) (on the 1 that gave a value). No scored case had Rh or Ir.", "enthalpy_at_25_°C_eV": {"CCSD(T)": -2.55, "ωB97M-V": -2.35, "ωB97M(2)": -2.13}}}, "doses": [{"dose": "MoCl4", "sum": "MoCl4(g) + 4 Si* → MoSi2(s) + 2 SiCl2(g)", "steps": [{"step": "MoCl4(g) → MoCl4*", "rev-vdW-DF2": [-3.63, 0.0, 3.7, 3.7, 3.6], "r²SCAN+rVV10": [-3.53, 0.0, 3.7, 3.7, 3.6], "optB88-vdW": [-3.48, 0.0, 3.7, 3.7, 3.6], "RPBE": [-1.77, 0.0, 3.7, 3.7, 3.6]}, {"step": "MoCl4* → MoCl3* + Cl*, with no saddle by assumption", "note": "Many starts of MoCl4* fell apart as they relaxed on the learned potential PET-MAD, so the simulation lets it split and rejoin with no saddle, beside any path that has one. DFT didn't test that.", "reaction_energy_eV": {"rev-vdW-DF2": -1.36, "r²SCAN+rVV10": -1.41, "optB88-vdW": -1.38, "RPBE": -1.33}}, {"step": "MoCl3* → MoCl2* + Cl*", "rev-vdW-DF2": [-0.23, 0.62, 5.7, 6.8, 7.6], "r²SCAN+rVV10": [-0.28, 0.63, 5.5, 6.7, 7.5], "optB88-vdW": [-0.21, 0.65, 5.3, 6.5, 7.4], "RPBE": [-0.06, 0.66, 5.2, 6.4, 7.3], "bonds_at_the_saddle": "Mo–Cl 3.94 Å", "log10_prefactor": 12.3}, {"step": "MoCl2* → MoCl* + Cl*", "rev-vdW-DF2": [0.26, 1.24, 0.5, 2.8, 4.4], "r²SCAN+rVV10": [0.31, 1.38, -1.1, 1.5, 3.3], "optB88-vdW": [0.2, 1.19, 1.0, 3.2, 4.7], "RPBE": [-0.13, 0.89, 4.2, 5.9, 7.0], "bonds_at_the_saddle": "Mo–Cl 3.25 Å", "log10_prefactor": 13.7}, {"step": "MoCl* → Mo* + Cl*", "rev-vdW-DF2": [0.59, 1.43, -3.2, -0.5, 1.4], "r²SCAN+rVV10": [0.63, 1.49, -3.7, -1.0, 1.0], "optB88-vdW": [0.61, 1.47, -3.5, -0.8, 1.1], "RPBE": [0.8, 1.59, -4.8, -1.8, 0.2], "bonds_at_the_saddle": "Mo–Cl 3.58 Å", "log10_prefactor": 12.1}, {"step": "Cl* + Si* → SiCl*", "times": "2", "rev-vdW-DF2": [0.14, 1.08, 1.7, 3.7, 5.1], "r²SCAN+rVV10": [0.13, 1.22, 0.1, 2.4, 4.0], "optB88-vdW": [0.09, 1.03, 2.2, 4.1, 5.4], "RPBE": [-0.01, 0.91, 3.4, 5.1, 6.3], "bonds_at_the_saddle": "Si–Cl 2.17 Å", "log10_prefactor": 13.1}, {"step": "SiCl* + Cl* → SiCl2*", "times": "2", "rev-vdW-DF2": [0.33, 1.11, 1.0, 3.1, 4.5], "r²SCAN+rVV10": [0.36, 1.24, -0.3, 1.9, 3.6], "optB88-vdW": [0.3, 1.1, 1.1, 3.2, 4.6], "RPBE": [0.22, 1.1, 1.1, 3.1, 4.6], "bonds_at_the_saddle": "Si–Cl 3.04 Å", "log10_prefactor": 12.8}, {"step": "SiCl2* → SiCl2(g)", "times": "2", "rev-vdW-DF2": [2.56, 2.56, -9.5, -5.0, -1.8], "r²SCAN+rVV10": [2.89, 2.89, -12.9, -7.8, -4.2], "optB88-vdW": [2.55, 2.55, -9.4, -4.9, -1.7], "RPBE": [1.82, 1.82, -1.6, 1.6, 3.8], "log10_prefactor": 17.6}, {"step": "Mo* → Mo(s)", "reaction_energy_eV": {"rev-vdW-DF2": -1.62, "r²SCAN+rVV10": -1.6, "optB88-vdW": -1.6, "RPBE": -1.41}}, {"step": "1/2 Mo(s) + Si* → 1/2 MoSi2(s)", "times": "2", "reaction_energy_eV": {"rev-vdW-DF2": -0.9, "r²SCAN+rVV10": -0.98, "optB88-vdW": -0.83, "RPBE": -0.88}}]}, {"dose": "SiH2I2", "sum": "8 SiH2I2(g) → 4 SiI4(g) + 8 H2(g) + 4 Si*", "steps": [{"step": "SiH2I2(g) → SiH2I2*", "times": "8", "rev-vdW-DF2": [-2.07, 0.0, 4.7, 4.6, 4.6], "r²SCAN+rVV10": [-2.1, 0.0, 4.7, 4.6, 4.6], "optB88-vdW": [-1.99, 0.0, 4.7, 4.6, 4.6], "RPBE": [-0.53, 0.0, 4.7, 4.3, 3.8]}, {"step": "SiH2I2* → SiHI2* + H*, with no saddle by assumption", "times": "8", "note": "Many starts of SiH2I2* fell apart as they relaxed on the learned potential PET-MAD, so the simulation lets it split and rejoin with no saddle, beside any path that has one. DFT didn't test that.", "reaction_energy_eV": {"rev-vdW-DF2": -0.4, "r²SCAN+rVV10": -0.47, "optB88-vdW": -0.44, "RPBE": -0.8}}, {"step": "SiHI2* → SiI2* + H*", "times": "4", "rev-vdW-DF2": [-0.18, 0.65, 6.6, 7.8, 8.6], "r²SCAN+rVV10": [-0.18, 0.69, 6.2, 7.5, 8.4], "optB88-vdW": [-0.18, 0.65, 6.7, 7.9, 8.7], "RPBE": [-0.16, 0.68, 6.3, 7.6, 8.4], "bonds_at_the_saddle": "Si–H 2.77 Å", "log10_prefactor": 13.6}, {"step": "SiHI2* → SiHI* + I*", "times": "4", "rev-vdW-DF2": [-0.58, 0.44, 7.9, 8.7, 9.3], "r²SCAN+rVV10": [-0.57, 0.49, 7.4, 8.3, 8.9], "optB88-vdW": [-0.58, 0.47, 7.5, 8.4, 9.0], "RPBE": [-0.46, 0.48, 7.5, 8.4, 9.0], "bonds_at_the_saddle": "Si–I 2.80 Å", "log10_prefactor": 12.6}, {"step": "SiHI* → SiI* + H*", "times": "4", "rev-vdW-DF2": [-0.25, 0.56, 7.1, 8.1, 8.7], "r²SCAN+rVV10": [-0.31, 0.44, 8.3, 9.1, 9.6], "optB88-vdW": [-0.2, 0.63, 6.3, 7.4, 8.2], "RPBE": [-0.29, 0.33, 9.5, 10.1, 10.5], "bonds_at_the_saddle": "Si–H 1.86 Å", "log10_prefactor": 13.0}, {"step": "SiI* → Si* + I*", "times": "4", "rev-vdW-DF2": [-0.4, 0.46, 7.7, 8.6, 9.2], "r²SCAN+rVV10": [-0.39, 0.61, 6.1, 7.3, 8.1], "optB88-vdW": [-0.33, 0.43, 8.1, 8.9, 9.4], "RPBE": [-0.23, 0.66, 5.6, 6.8, 7.7], "bonds_at_the_saddle": "Si–I 4.07 Å", "log10_prefactor": 12.6}, {"step": "SiI2* + I* → SiI3*", "times": "4", "rev-vdW-DF2": [0.9, 0.94, 2.9, 4.6, 5.9], "r²SCAN+rVV10": [1.15, 1.23, -0.2, 2.1, 3.7], "optB88-vdW": [0.99, 1.05, 1.7, 3.7, 5.0], "RPBE": [1.3, 1.36, -1.6, 0.9, 2.7], "bonds_at_the_saddle": "Si–I 2.98 Å", "log10_prefactor": 12.9}, {"step": "SiI3* + I* → SiI4*, with no saddle by assumption", "times": "4", "note": "Many starts of SiI4* fell apart as they relaxed on the learned potential PET-MAD, so the simulation lets it split and rejoin with no saddle, beside any path that has one. DFT didn't test that.", "reaction_energy_eV": {"rev-vdW-DF2": 0.57, "r²SCAN+rVV10": 0.5, "optB88-vdW": 0.55, "RPBE": 0.38}}, {"step": "SiI4* → SiI4(g)", "times": "4", "rev-vdW-DF2": [2.72, 2.72, -10.9, -6.0, -2.6], "r²SCAN+rVV10": [2.64, 2.64, -10.1, -5.3, -2.1], "optB88-vdW": [2.67, 2.67, -10.4, -5.6, -2.3], "RPBE": [0.74, 0.74, 10.2, 11.4, 12.2], "log10_prefactor": 17.9}, {"step": "2 H* → H2*", "times": "8", "note": "Its top is the highest of several saddles.", "rev-vdW-DF2": [1.01, 1.18, 2.1, 4.3, 6.0], "r²SCAN+rVV10": [1.17, 1.29, 0.9, 3.4, 5.2], "optB88-vdW": [0.96, 1.14, 2.5, 4.7, 6.3], "RPBE": [0.86, 1.11, 2.8, 5.0, 6.5], "bonds_at_the_saddle": "H–H 0.76 Å", "log10_prefactor": 14.8}, {"step": "H2* → H2(g)", "times": "8", "rev-vdW-DF2": [0.06, 0.06, 11.4, 11.4, 11.3], "r²SCAN+rVV10": [0.05, 0.05, 11.5, 11.4, 11.4], "optB88-vdW": [0.07, 0.07, 11.3, 11.2, 11.2], "RPBE": [-0.01, 0.0, 12.2, 12.0, 11.8], "log10_prefactor": 11.9}]}]}, "competing_reactions": {"fastest_steps_of_each_reactant_and_ligand": {"MoCl4*": [{"step": "MoCl4* → MoCl3* + Cl*", "rev-vdW-DF2": [-1.36, 0.02, 12.4, 12.5, 12.5], "r²SCAN+rVV10": [-1.41, 0.02, 12.4, 12.5, 12.5], "optB88-vdW": [-1.38, 0.01, 12.6, 12.6, 12.6], "RPBE": [-1.33, 0.01, 12.6, 12.6, 12.7], "bonds_at_the_saddle": "Mo–Cl 2.82 Å", "log10_prefactor": 12.7}, {"step": "MoCl4* + Si* → MoCl3* + SiCl*", "rev-vdW-DF2": [-1.21, 0.79, 5.0, 6.5, 7.5], "r²SCAN+rVV10": [-1.28, 0.94, 3.4, 5.1, 6.4], "optB88-vdW": [-1.3, 0.62, 6.8, 7.9, 8.7], "RPBE": [-1.35, 0.74, 5.5, 6.9, 7.9], "bonds_at_the_saddle": "Mo–Cl 2.60 Å, Cl–Si 2.46 Å", "log10_prefactor": 13.4}, {"step": "MoCl4* + H* → MoCl3* + HCl*", "note": "Its top isn't a converged saddle, but is held where a learned potential's was. In DFT further bonds parted beyond its top.", "rev-vdW-DF2": [0.55, 2.04, -7.8, -4.0, -1.4], "r²SCAN+rVV10": [0.64, 2.28, -10.4, -6.2, -3.2], "optB88-vdW": [0.52, 2.01, -7.5, -3.8, -1.2], "RPBE": [0.26, 2.22, -9.7, -5.6, -2.7], "log10_prefactor": 13.9}, {"step": "MoCl4* → MoCl4(g)", "rev-vdW-DF2": [3.63, 3.63, -19.1, -12.5, -7.9], "r²SCAN+rVV10": [3.53, 3.53, -18.0, -11.6, -7.2], "optB88-vdW": [3.48, 3.48, -17.5, -11.2, -6.8], "RPBE": [1.77, 1.77, 0.8, 3.9, 6.0], "log10_prefactor": 19.4}], "SiH2I2*": [{"step": "SiH2I2* → SiHI2* + H*, with no saddle by assumption", "values": "as above"}, {"step": "SiH2I2* → SiH2I* + I*", "rev-vdW-DF2": [-0.87, 0.44, 8.2, 9.1, 9.6], "r²SCAN+rVV10": [-0.95, 0.45, 8.2, 9.0, 9.6], "optB88-vdW": [-0.92, 0.46, 8.0, 8.9, 9.5], "RPBE": [-1.18, 0.43, 8.4, 9.2, 9.7], "bonds_at_the_saddle": "Si–I 3.46 Å", "log10_prefactor": 13.0}, {"step": "SiH2I2* → SiHI2* + H*", "note": "In DFT further bonds parted beyond its top.", "rev-vdW-DF2": [-0.4, 0.85, 5.2, 6.6, 7.6], "r²SCAN+rVV10": [-0.47, 0.97, 3.9, 5.6, 6.7], "optB88-vdW": [-0.44, 0.89, 4.7, 6.2, 7.3], "RPBE": [-0.8, 0.88, 4.9, 6.3, 7.4], "bonds_at_the_saddle": "Si–H 1.99 Å", "log10_prefactor": 14.1}, {"step": "SiH2I2* → SiH2I2(g)", "rev-vdW-DF2": [2.07, 2.07, -3.8, -0.1, 2.4], "r²SCAN+rVV10": [2.1, 2.1, -4.2, -0.4, 2.2], "optB88-vdW": [1.99, 1.99, -2.9, 0.6, 3.0], "RPBE": [0.53, 0.53, 12.6, 13.1, 13.1], "log10_prefactor": 18.1}]}, "the_precursor_alone": {"about": "One dose and purge of the precursor on the clean face at 400 °C, in rev-vdW-DF2's simulation.", "gases_given_off_less_taken_up_per_nm2": {"MoCl4(g)": -4.2, "MoCl3(g)": 1.1, "SiCl2(g)": 0.72, "SiCl4(g)": 0.0061}, "left_on_each_nm2": {"MoCl3*": 3.0, "SiCl2*": 1.3, "Cl*": 0.086}, "doubt": "For its gases to leave at 400 °C, the model's crowding has to weaken their binding: MoCl3's by at least 2.2 eV. On a real face they may stay, or react in another way.", "one_of_its_routes": "3/8 Mo5Si3(s) + MoCl4(g) → 5/8 Mo3Si(s) + MoCl3* + 1/2 SiCl2*", "steps": [{"step": "MoCl4(g) → MoCl4*", "values": "as above"}, {"step": "MoCl4* → MoCl3* + Cl*, with no saddle by assumption", "values": "as above"}, {"step": "3/4 Mo5Si3(s) → 5/4 Mo3Si(s) + Si*", "times": "1/2", "reaction_energy_eV": {"rev-vdW-DF2": 0.93, "r²SCAN+rVV10": 1.01, "optB88-vdW": 0.9, "RPBE": 0.94}}, {"step": "Cl* + Si* → SiCl*", "times": "1/2", "values": "as above"}, {"step": "SiCl* + Cl* → SiCl2*", "times": "1/2", "values": "as above"}]}, "by_thermodynamics": {"about": "Each reactant's most favourable overall reaction by itself or with the film, whatever its rate, among the calculated solids and this network's gases, by rev-vdW-DF2's free energy at 300 °C.", "MoCl4": {"reaction": "Mo5Si3(s) + MoCl4(g) → 2 Mo3Si(s) + SiCl4(g)", "electronic energy, and free energy at 200, 300 and 400 °C with each gas at 1 bar, in eV": {"rev-vdW-DF2": [-1.92, -1.68, -1.63, -1.58], "r²SCAN+rVV10": [-1.75, -1.51, -1.46, -1.41], "optB88-vdW": [-1.85, -1.61, -1.56, -1.51], "RPBE": [-1.47, -1.22, -1.18, -1.13]}, "agreement": "The functionals agree on the sign at 300 °C, where they differ by up to 0.45 eV, or 31% of its mean size."}, "SiH2I2": {"reaction": "1/14 Mo5Si3(s) + SiH2I2(g) → 5/14 MoSi2(s) + 1/2 SiI4(g) + H2(g)", "electronic energy, and free energy at 200, 300 and 400 °C with each gas at 1 bar, in eV": {"rev-vdW-DF2": [-0.38, -0.55, -0.57, -0.6], "r²SCAN+rVV10": [-0.36, -0.52, -0.55, -0.58], "optB88-vdW": [-0.28, -0.44, -0.47, -0.5], "RPBE": [-0.21, -0.38, -0.4, -0.43]}, "agreement": "The functionals agree on the sign at 300 °C, where they differ by up to 0.17 eV, or 34% of its mean size."}}, "decomposition_in_the_gas": {"method": "Single points in Gaussian bases in our DFT code, on PBE0-D3(BJ) structures, for the single steps that a search with the learned potential OrbMol-v2 found likeliest. Saddles have transition-state theory's rates, and bonds that break without one a ceiling, from rejoining at every collision. The rates are for 10 Pa of the vapour in 100 Pa of N2, and are forward ones alone, so less is lost where the products rejoin. Surfaces, chains and routes of several steps aren't counted, and can be far faster. Against 5 measured rates of silanes' and aluminium alkyls' eliminations at high pressure, the rates were off by a mean factor of 18.1 in ωB97M-V, 19.8 in PBE0-D3(BJ) and 86.0 in r²SCAN-D4. As free-energy barriers, in ωB97M-V, 8 differences between them of over 0.2 eV (0.68 on average) were 29% off, and 100% had the right sign. So ωB97M-V missed our pass mark (tenfold, with differences under 50% off and 85% right in sign). No transition metal's rate was checked, nor the slowing at low pressure. These rates aren't in the simulation.", "MoCl4": {"fastest_at_400_°C": "MoCl4 → MoCl3 + Cl", "log10 of a ceiling on the calculated channels' forward rate per second at 200, 300 and 400 °C": {"ωB97M-V": [-19.1, -13.3, -9.4], "PBE0-D3(BJ)": [-20.2, -14.2, -10.2], "r²SCAN-D4": [-22.6, -16.1, -11.7], "ωB97M(2)": [-20.0, -14.1, -10.0], "CCSD(T)": [-18.8, -13.1, -9.2]}}, "SiH2I2": {"fastest_at_400_°C": "SiH2I2 → SiHI + HI", "log10 of the calculated channels' forward rate per second at 200, 300 and 400 °C": {"ωB97M-V": [-13.2, -8.7, -5.7], "PBE0-D3(BJ)": [-14.2, -9.5, -6.2], "r²SCAN-D4": [-14.1, -9.3, -6.1], "ωB97M(2)": [-13.8, -9.3, -6.1], "CCSD(T)": [-13.5, -9.0, -5.8]}}}}, "simulated_growth": {"about": "Simulated every 25 °C. Growth is the metal's atoms a nm² in the last cycle, and counts from 0.15. It's unlimited, as in chemical vapour deposition, if it's over 30 or if a dose of the precursor by itself still deposits over a quarter as much after 200 to 1,900 s of it, on the shared steps, which lack any traps or routes that this cycle's add. That deposit may then still be changing, by tenfold or more. What one reactant deposits otherwise is named at about that share, and etching is a net loss of the metal. Such rates assume an endless supply of gas. Self-limited growth needn't be saturated, since the cycle may clear the residues that stop a reactant by itself. A window is where growth is self-limited, the metal's share of the deposit is within 9 at.% of the film's, the precursor doesn't go on depositing with its residues, and no foreign solid is named. One is named only if it's favoured at the end of every dose (in unlimited growth, of the precursor's), among the elements and the incomplete set of compounds, nearly all binary, that were calculated. The face also has to hold over one atom a nm² of each of its foreign elements, even if only in whole ligands, so a solid may be favoured within a window too. Of several, the one that gains most for each of its atoms is named, though another may be more stable. All four functionals put every checked deposition from a halide, a carbonyl or RuO4 too far uphill, by about half of its enthalpy's mean size, so a lack of growth, or etching, may be false even where they agree.", "doubt": "MoCl3 leaves as fast as its vapour pressure in the model allows at 350 to 400 °C in rev-vdW-DF2; 350 to 425 °C in r²SCAN+rVV10; 375 to 425 °C in optB88-vdW. That rate is an upper bound, and the pressure can be several powers of ten off, so any etching, onset or end of growth there is unsure.", "rev-vdW-DF2": {"outcomes": {"50 to 275 °C": "no growth of Mo5Si3", "300 to 400 °C": "self-limited growth, off the film's composition", "425 to 650 °C": "self-limited growth, off the film's composition; a dose converts or removes nearly all of the main solid within reach, so the amounts may depend on that assumed depth"}, "°C": [100, 150, 200, 250, 300, 350, 400], "Mo in a cycle": [0, 0, 0, 0.04, 0.45, 4.5, 7.1], "Si in a cycle": [0, 0, 0, 0.079, 0.91, 9.0, 14], "Mo from the precursor alone": [0, 0, 0, 0, 0.0057, 0, 0], "at_275_°C_where_the_cycles_give_no_growth": {"left_on_each_nm2": {"Si*": 14, "MoCl3*": 2.7, "MoCl2*": 0.34}, "most_limiting_step": "MoCl* → Mo* + Cl*, in the dose and purge of MoCl4. Its barrier on the bare face is 1.43 eV. Made ten times faster both ways, it raises the growth a few cycles later from 0.1 to 0.22, the most of 28 tried that pile up no residue. Over the last 20 of 200 more cycles the mean growth is 0.22 with that haste, and 0.1 without. It makes a bare adatom, which real growth may not need."}}, "r²SCAN+rVV10": {"outcomes": {"50 to 300 °C": "no growth of Mo5Si3", "325 to 475 °C": "self-limited growth, off the film's composition", "500 to 650 °C": "self-limited growth, off the film's composition; a dose converts or removes nearly all of the main solid within reach, so the amounts may depend on that assumed depth"}, "°C": [100, 150, 200, 250, 300, 350, 400], "Mo in a cycle": [0, 0, 0, 0, 0.046, 0.5, 4.1], "Si in a cycle": [0, 0, 0, 0.0064, 0.091, 1.0, 8.2], "Mo from the precursor alone": [0, 0, 0, 0, 0, 0, 0], "still_changing_in_the_last_cycle": "75 °C", "at_300_°C_where_the_cycles_give_no_growth": {"left_on_each_nm2": {"Si*": 14, "MoCl3*": 2.8, "MoCl2*": 0.25}, "most_limiting_step": "SiI2* → SiI2(g), in the dose and purge of SiH2I2. Its barrier on the bare face is 3.13 eV. Made ten times faster both ways, it raises the growth a few cycles later from 0.046 to 0.12, the most of 23 tried that pile up no residue. Over the last 20 of 200 more cycles the mean growth is 0.12 with that haste, and 0.046 without."}}, "optB88-vdW": {"outcomes": {"50 to 250 °C": "no growth of Mo5Si3", "275 to 375 °C": "self-limited growth, off the film's composition", "400 to 650 °C": "self-limited growth, off the film's composition; a dose converts or removes nearly all of the main solid within reach, so the amounts may depend on that assumed depth"}, "°C": [100, 150, 200, 250, 300, 350, 400], "Mo in a cycle": [0, 0, 0, 0.12, 1.3, 5.6, 9.9], "Si in a cycle": [0, 0, 0.0083, 0.24, 2.6, 11, 20], "Mo from the precursor alone": [0, 0, 0, 0, 0, 0, 0], "at_250_°C_where_the_cycles_give_no_growth": {"left_on_each_nm2": {"Si*": 14, "MoCl3*": 2.2, "MoCl2*": 0.59, "MoCl*": 0.47}, "most_limiting_step": "Cl* + Si* → SiCl*, in the dose and purge of MoCl4. Its barrier on the bare face is 1.03 eV. Made ten times faster both ways, it raises the growth a few cycles later from 0.12 to 0.22, the most of 28 tried that pile up no residue. Over the last 20 of 200 more cycles the mean growth is 0.23 with that haste, and 0.12 without."}}, "RPBE": {"outcomes": {"50 to 275 °C": "no growth of Mo5Si3", "300 °C": "self-limited growth, off the film's composition", "325 to 500 °C": "self-limited growth, off the film's composition; a dose converts or removes nearly all of the main solid within reach, so the amounts may depend on that assumed depth", "525 to 650 °C": "etching; a dose converts or removes nearly all of the main solid within reach, so the amounts may depend on that assumed depth"}, "°C": [100, 150, 200, 250, 300, 350, 400], "Mo in a cycle": [0, 0, 0, 0.025, 0.59, 1.5, 0.8], "Si in a cycle": [0.04, 0, 0, 0.05, 1.2, 3.1, 1.6], "Mo from the precursor alone": [0, 0, 0, 0, 0, 0, -0.093], "at_275_°C_where_the_cycles_give_no_growth": {"left_on_each_nm2": {"I*": 2.9, "MoCl*": 2.8, "Cl*": 1.3, "Si*": 0.12}, "most_limiting_step": "MoCl* → Mo* + Cl*, in the dose and purge of SiH2I2. Its barrier on the bare face is 1.59 eV. Made ten times faster both ways, it raises the growth a few cycles later from 0.14 to 0.97, the most of 19 tried that pile up no residue. Over the last 20 of 200 more cycles the mean growth is 0.97 with that haste, and 0.14 without. It makes a bare adatom, which real growth may not need."}}, "rev-vdW-DF2, if every adsorbate crowds every other": {"50 to 175 °C": "no growth of Mo5Si3, with solid MoCl2 favoured", "200 to 250 °C": "no growth of Mo5Si3", "275 to 550 °C": "self-limited growth, off the film's composition", "575 to 650 °C": "self-limited growth, off the film's composition; a dose converts or removes nearly all of the main solid within reach, so the amounts may depend on that assumed depth"}, "rev-vdW-DF2, if a metal atom can join or leave the film with one halogen, as at a kink": {"50 to 175 °C": "no growth of Mo5Si3", "200 to 350 °C": "self-limited growth, off the film's composition", "375 to 650 °C": "self-limited growth, off the film's composition; a dose converts or removes nearly all of the main solid within reach, so the amounts may depend on that assumed depth"}}, "one_simulated_cycle": {"about": "Cycle 4 of rev-vdW-DF2's simulation at 350 °C, on each nm². Only the largest amounts are given.", "doses": [{"dose": "MoCl4", "gases_given_off_less_taken_up": {"MoCl4(g)": -4.7, "SiCl2(g)": 4.1, "MoCl3(g)": 0.18}, "left_after_its_purge": {"SiCl2*": 3.2, "MoCl3*": 3.0, "SiCl*": 0.076}, "change_in_solids": {"MoSi2(s)": 2.4, "Mo5Si3(s)": 0.14}}, {"dose": "SiH2I2", "gases_given_off_less_taken_up": {"SiH2I2(g)": -43000, "H2(g)": 43000, "SiI2(g)": 43000, "SiI4(g)": 15, "SiCl2(g)": 4.0, "I2(g)": 2.6, "SiHI3(g)": 1.5}, "left_after_its_purge": {"Si*": 13, "Cl*": 1.5, "MoCl3*": 0.87, "MoCl2*": 0.72}, "change_in_solids": {"MoSi2(s)": 2.1, "Mo5Si3(s)": -0.14}}]}, "simulated_window_up_to_400_°C": {"rev-vdW-DF2": "none", "r²SCAN+rVV10": "none", "optB88-vdW": "none", "RPBE": "none", "agreement": "No functional has one.", "rev-vdW-DF2, if every adsorbate crowds every other": "none", "rev-vdW-DF2, if a metal atom can join or leave the film with one halogen, as at a kink": "none", "self-limited growth, without the window's other conditions": {"rev-vdW-DF2": "300 to 400 °C", "r²SCAN+rVV10": "325 to 400 °C", "optB88-vdW": "275 to 400 °C", "RPBE": "300 to 400 °C"}}}